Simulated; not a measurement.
{"formula": "GaSi3C3N", "space_group": "Pm", "property": "surface energy and band edges", "of": {"face": "(0 0 1)", "terminations": ["N, with Si at 0.09 Å beneath it as cut", "SiC, with C at 0.81 Å beneath it as cut"]}, "method": {"name": "r²SCAN on a slab", "program": "dft"}, "notes": ["The cut breaks 6.4 Si–C (1.89 Å) and 6.4 Si–N (1.79 Å) bonds per nm², for the two new faces together.", "The slab's two sides differ, so its energy and stress are their means, and any pair of numbers is in the order of the terminations.", "The slab is bare and stoichiometric. A learned potential (PET-OMat) chose its cut.", "The remaining notes are on the crystal's structure and ground state.", "The gap in r²SCAN is typically 20 to 30% too narrow, by our tests."], "caution": "Some of these results are doubtful; see the notes after them.", "values": {"mean_surface_energy_J_per_m2": null, "ionisation_energy_eV": null, "electron_affinity_eV": null}, "structure": {"cell": {"a": 5.072, "b": 3.092, "c": 5.364, "beta": 90.24}, "sites": [["Ga", "1a", 0, 0, 0], ["Si", "1a", 0.4933, 0, 0.6675], ["Si", "1b", 0.5005, 0.5, 0.1738], ["Si", "1b", 0.9893, 0.5, 0.5014], ["C", "1a", 0.3956, 0, 0.0061], ["C", "1a", 0.8629, 0, 0.652], ["C", "1b", 0.3637, 0.5, 0.5009], ["N", "1b", 0.8582, 0.5, 0.1903]], "relaxed_in": "r²SCAN", "starting_structure": "a calculated one from the Alexandria database", "slab": {"atoms": 32, "thickness_A": 21.5, "surface_cell": {"a": 3.09, "b": 5.07, "gamma": 90.0}}}, "ground_state": {"method": "r²SCAN", "program": "dft", "energy_above_hull_meV_per_atom": 43, "magnetic_order": "none"}, "notes_on_the_results": {"notes": ["As cut, the slab has an electric field inside, from a polar cut or from charge that passes between its sides, and it wasn't relaxed. Another termination of this face needn't have one. Such a field tilts a slab's levels, and makes its energy depend on its thickness. So its figures are unreliable, and none is given as a value."], "on_the_method": {"known_error": "None applies, since it gives no value."}}, "run_times": {"this_property": ["The learned potential PET-OMat, first guess at the structure, which DFT may not use (8 atoms): 9 s on 4 vCPUs (AMD EPYC).", "The learned potential PET-OMat, screening and relaxations of candidate slabs, 6 runs (at most 128 atoms): from 41 s (1 face) to 7.3 min (13 faces) on 16 vCPUs, summing to 13 min.", "r²SCAN single point, 10 runs: from 7 s (8 atoms, 147 k-points) to 95 s (32 atoms, 28 k-points, cell with vacuum) on 4 vCPUs (Intel Xeon), summing to 5.8 min.", "r²SCAN single point, 19 runs: from 15 s (24 atoms, 144 k-points, cell with vacuum) to 2.5 min (80 atoms, 72 k-points, cell with vacuum) on 16 vCPUs, summing to 17 min.", "r²SCAN relaxation in a fixed cell, 3 runs (cell with vacuum): from 15 s (24 atoms, 18 k-points, 8 steps) to 60 s (40 atoms, 60 k-points, 6 steps) on 16 vCPUs (Intel Xeon), summing to 1.7 min.", "HSE06 single point with band energies (8 atoms, 72 k-points, bands at 4 k-points): 7 s on 16 vCPUs (AMD EPYC).", "r²SCAN single point with band energies, 2 runs (8 atoms, bands at 1 k-point): 14 s (72 k-points) and 15 s (105 k-points) on 4 vCPUs (Intel Xeon).", "HSE06 single point (24 atoms, 21 k-points, cell with vacuum): 58 s on 16 vCPUs (Intel Xeon).", "Together these used 9.1 vCPU-hours.", "These runs were for 7 cuts of its faces together."]}}